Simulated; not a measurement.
{"series": "Ni on Sb's site in different crystals", "what_changes": "the host, in order of its band gap", "about": "These values are gathered from the members' own records, and the series may have further members that aren't given here. A pair of members is compared in the methods that have both. The methods disagree on it if two put it in opposite orders, each by more than any stated margin, and it's otherwise too close to tell if one is within that margin. Signs are counted likewise. A percentage is null where the mean size is within the margin. Agreement between methods doesn't show that they're right.", "quantities": [{"quantity": "the donor level, at which it stops being positive, in eV below the conduction-band bottom", "methods_and_checks": ["Each member is one guest atom in a supercell at one k-point, corrected for the cell's size, and usually by a larger cell in r²SCAN, which in narrow gaps has four. With VASP its structures were searched for in PBEsol and relaxed in r²SCAN, with rVV10 where that is named. The hybrids HSE06 and DD-RSH-CAM, in our DFT code, start mainly from those and from each other's, and r²SCAN's levels are set against HSE06's band edges, so the three aren't independent. Spin–orbit coupling is left out. Where an element has several sites, members may be on different ones. A value that isn't settled is left out, and the members' own records have further doubts. On 104 measured levels r²SCAN was 14% of the gap off on average, which passed our mark. It missed on 3d metals on a site and in Ge. On 105 measured levels HSE06 was 13% of the gap off on average, which passed our mark. It missed on 3d metals on a site, on interstitials and in Ge. On 98 measured levels DD-RSH-CAM was 16% of the gap off on average, which passed our mark. It missed on 3d metals on a site, on interstitials, in Ge, on single acceptors, on interstitial hydrogen and on 3d metals. The tests of the method as it's run here weren't blind: the calculation, and our rules for which values count, were refined after results on those cases had been seen, though nothing was fitted to them. In earlier blind tests against measurement, all three passed our mark on hydrogen and missed it on single donors, and r²SCAN passed it on 3d metals and missed it on single acceptors. A level in the gap is never negative, so the tally of signs says nothing here."], "members": [{"member": "Sb2Te3 (R-3m)", "note": "None is counted, though there may be one, in each method."}, {"member": "BiSbTe3 (P2/m)", "note": "None is counted, though there may be one, in each method."}, {"member": "Sb2Se3 (Pnma)", "note": "It is (+1/−1) in r²SCAN+rVV10. It isn't settled in HSE06 and DD-RSH-CAM.", "r²SCAN+rVV10": 1.11}, {"member": "Sb2S3 (Pnma)", "note": "It is (+1/−1) in r²SCAN+rVV10. It isn't settled in HSE06 and DD-RSH-CAM.", "r²SCAN+rVV10": 1.28}]}, {"quantity": "formation energy from the elements at 0 K, with the Fermi level in mid-gap, in eV", "methods_and_checks": ["The guest comes from its element at 0 K, and any atom that it replaces returns to its own, so no compound limits their chemical potentials. The Fermi level is in the middle of HSE06's gap, and each method has its own lowest charge there. The elements have r²SCAN's structures and magnetic orders in each method, but for weak moments and moves worth under 0.05 eV, and any change that r²SCAN found in a larger supercell is added in each. Unless it's noted otherwise, the r²SCAN and rev-vdW-DF2 values are VASP's, shifted by our DFT code's difference from it on single points in r²SCAN. The HSE06 value comes from the same code and supercells as its levels, with no dispersion forces. The rev-vdW-DF2 value comes from single points in VASP on r²SCAN's structures and spins, at each charge within 0.5 eV of the lowest in r²SCAN. HSE06's and rev-vdW-DF2's formation energies haven't been checked against measurements."], "members": [{"member": "Sb2Te3 (R-3m)", "r²SCAN+rVV10": 0.31, "rev-vdW-DF2": 0.65}, {"member": "BiSbTe3 (P2/m)", "r²SCAN+rVV10": 0.61, "rev-vdW-DF2": 0.95}, {"member": "Sb2Se3 (Pnma)", "r²SCAN+rVV10": 0.72, "rev-vdW-DF2": 0.78}, {"member": "Sb2S3 (Pnma)", "r²SCAN+rVV10": 0.5, "rev-vdW-DF2": 0.63}], "agreement": {"margin": 0.1, "rev-vdW-DF2 against r²SCAN+rVV10": {"on_each_member's_sign": {"agree": 4, "disagree": 0}, "on_each_pair's_order": {"agree": 4, "disagree": 1, "too_close_to_tell": 1}, "mean_difference": 0.218, "mean_absolute_difference_as_percent_of_the_mean_size": 40.7, "mean_absolute_difference_in_changes_between_members_as_percent_of_their_mean_size": 78.4}}}, {"quantity": "the acceptor level, at which it turns negative, in eV above the valence-band top", "methods_and_checks": ["Each member is one guest atom in a supercell at one k-point, corrected for the cell's size, and usually by a larger cell in r²SCAN, which in narrow gaps has four. With VASP its structures were searched for in PBEsol and relaxed in r²SCAN, with rVV10 where that is named. The hybrids HSE06 and DD-RSH-CAM, in our DFT code, start mainly from those and from each other's, and r²SCAN's levels are set against HSE06's band edges, so the three aren't independent. Spin–orbit coupling is left out. Where an element has several sites, members may be on different ones. A value that isn't settled is left out, and the members' own records have further doubts. On 104 measured levels r²SCAN was 14% of the gap off on average, which passed our mark. It missed on 3d metals on a site and in Ge. On 105 measured levels HSE06 was 13% of the gap off on average, which passed our mark. It missed on 3d metals on a site, on interstitials and in Ge. On 98 measured levels DD-RSH-CAM was 16% of the gap off on average, which passed our mark. It missed on 3d metals on a site, on interstitials, in Ge, on single acceptors, on interstitial hydrogen and on 3d metals. The tests of the method as it's run here weren't blind: the calculation, and our rules for which values count, were refined after results on those cases had been seen, though nothing was fitted to them. In earlier blind tests against measurement, all three passed our mark on hydrogen and missed it on single donors, and r²SCAN passed it on 3d metals and missed it on single acceptors. A level in the gap is never negative, so the tally of signs says nothing here."], "members": [{"member": "Sb2Se3 (Pnma)", "note": "It is (+1/−1) in r²SCAN+rVV10. It isn't settled in HSE06 and DD-RSH-CAM.", "r²SCAN+rVV10": 0.3}, {"member": "Sb2S3 (Pnma)", "note": "It is (+1/−1) in r²SCAN+rVV10. It isn't settled in HSE06 and DD-RSH-CAM.", "r²SCAN+rVV10": 0.55}]}]}